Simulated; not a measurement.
{"fragment": "CH3CCHCCH", "formula": "C5H5", "face": "Mo(321)", "about": "Part of a network of reactions for the thermal atomic layer deposition of Mo on itself. The slab was cut from the crystal at rev-vdW-DF2's lattice (a = 3.149 Å), and is 8.2 Å thick, with its lowest 45% of atoms held. It has narrow (110) terraces, between close-packed steps. In rev-vdW-DF2's tests of this slab with Cl, CO and an adatom, a finer k-mesh than the energies' moved an energy of adsorption by up to 0.02 eV (0.9%), a wider cell (where the site was the same) by 0.010 eV (0.5%), and more held layers by 0.007 eV (0.4%), where the percentages are of those energies' mean size.", "method": "Plane-wave PAW DFT. rev-vdW-DF2 made the structures and vibrations, from starts that learned potentials proposed, and r²SCAN+rVV10, optB88-vdW and RPBE are single points on those structures. optB88-vdW is close kin to rev-vdW-DF2, so their agreement shows little, and RPBE has no dispersion, so it binds large fragments too weakly. A star marks what is adsorbed. Each fragment is alone in its cell on a clean face, where a film that grows is crowded and rough. Energies are electronic, with no zero-point energy unless they say so. The slab is Mo66, with its lowest 30 atoms held, in a cell of 1.11 nm² by 25 Å, with a dipole correction. Its k-mesh is 2×2 shifted for structures and 3×3 for energies, which are extrapolated from a Gaussian smearing of 0.2 eV. Each energy had a search for lower electronic states. rev-vdW-DF2's also tested for a magnet, and the other methods have spin only where it found one. Free molecules and solids were relaxed in rev-vdW-DF2 too, in cells and meshes of their own, and each method has one cutoff for them and the slab. Atoms count as bonded within 1.22 times the sum of their covalent radii plus 0.1 Å, and hollows of different stacking aren't told apart. Wavenumbers are with the slab held still, so by the reduced mass the stretch of a bond to one of its atoms is too low, by up to about half where that atom is much the lighter.", "search": "The learned potential PET-MAD relaxed 112 starts, which were made by docking it at random sites. It then tried 96 changes to the lowest. Another learned potential relaxed 144 more starts. DFT relaxed 5 of the proposed structures.", "known_errors": ["Against 9 binding energies of H, O and small molecules on Ru, Rh and Ir, derived from measurements, the mean absolute error was 0.33 eV (29% of the mean size) in rev-vdW-DF2, 0.49 (43%) in r²SCAN+rVV10, 0.33 (29%) in optB88-vdW and 0.29 (25%) in RPBE. In rev-vdW-DF2, all of them were too strong. RPBE's error is mostly that of NH₃ and two alkanes, which it binds too weakly or not at all. In rev-vdW-DF2, 7 differences between them of over 0.2 eV (0.61 on average) were 25% off, and 100% had the right sign. So rev-vdW-DF2 missed our pass mark (0.2 eV and 25%, with differences under 50% off and 85% right in sign). Trends between faces are barely tested. No measured case had a halogen, a precursor or a large ligand, or was on Mo or a compound.", "A random 75 early fragments were searched again, about three times as hard and from another seed. In rev-vdW-DF2 that found a state over 0.1 eV lower (3% of a mean formation energy) in 6 of them, by at most 0.8 eV. The larger ones among them had had about 50 to 65 starts on PET-MAD, where later ones have 112."], "first_starts_that_became_something_else_on_PET-MAD": {"CH3CCHCC* + H*": 1, "CH3CCCCH* + H*": 1}, "formation_energy_eV": {"reaction": "5 CH4(g) → CH3CCHCCH* + 7.5 H2(g)", "rev-vdW-DF2": 2.85, "r²SCAN+rVV10": 3.29, "optB88-vdW": 2.98, "RPBE": 4.6, "range": "1.75 eV, 51% of their mean size (0.44 eV without RPBE)", "signs": "agree"}, "in_rev-vdW-DF2": {"bonded": "C to 3 Mo; C to 4 Mo; C to 1 Mo; C to 2 Mo", "bonds_to_the_slab_Å": {"C1–Mo(s)": [2.2, 2.23, 2.27], "C3–Mo(s)": [2.27, 2.3, 2.42, 2.54], "C4–Mo(s)": [2.34], "C6–Mo(s)": [2.11, 2.3]}, "own_bonds_Å": {"C1–C3": 1.46, "C3–C4": 1.46, "C4–C6": 1.41, "C6–C7": 1.51}, "bader_charge_e": -1.74, "bader_charges_e": {"C1": -0.69, "C3": -0.53, "C4": -0.14, "C6": -0.46, "C7": 0.01}, "work_function_eV": {"clean": 4.45, "with_it": 4.12}, "d_band_centre_of_the_bonded_atoms_when_clean_eV": -0.2, "largest_move_of_a_slab_atom_Å": 0.13, "wavenumbers_cm-1": "92 115 185 218 259 324 357 378 416 454 515 565 741 811 906 944 961 1019 1071 1164 1232 1337 1359 1406 1423 2880 2900 2930 2936 2967", "poses_and_their_eV_above_it_on_the_structures_mesh": [["C to 3 Mo; C to 4 Mo; C to 1 Mo; C to 2 Mo", 0.0], ["C to 3 Mo; C to 4 Mo; C to 1 Mo; C to 2 Mo", 0.29], ["C to 3 Mo (×4)", 0.59], ["C to 4 Mo (×2); H to 1 Mo; C to 3 Mo (×2)", 0.7]], "structure_Å": "C1 0.00 0.00 0.49; H2 -0.32 0.38 1.48; C3 0.41 -1.40 0.45; C4 0.29 -2.25 1.63; H5 -0.04 -1.76 2.56; C6 0.50 -3.64 1.62; C7 0.40 -4.43 2.91; H8 0.42 -5.52 2.73; H9 1.25 -4.20 3.56; H10 -0.53 -4.22 3.46; Mo(s) -1.09 -0.56 -1.42; Mo(s) -0.07 1.86 -0.69; Mo(s) 1.90 -0.06 -0.67; Mo(s) 0.96 -2.46 -1.48; Mo(s) -1.14 -3.22 0.06; Mo(s) 0.93 -5.04 0.10"}, "run_times": ["a search for a fragment's poses with the learned potential PET-MAD (76 atoms): 472 s on 16 vCPUs (AMD EPYC).", "relaxations with a learned potential, and not DFT (76 atoms): 18 s on one shared H100.", "rev-vdW-DF2 relaxation of a slab, 6 runs (66 to 76 atoms): 29 to 271 s each on 16 vCPUs (AMD EPYC, Intel Xeon).", "rev-vdW-DF2 single point on a slab, with a search for lower electronic states, 3 runs (66 to 76 atoms): 16 to 370 s each on 16 vCPUs (AMD EPYC).", "r²SCAN+rVV10 single point on a slab, with a search for lower electronic states, 2 runs (66 to 76 atoms): 117 to 214 s each on 16 vCPUs (AMD EPYC).", "optB88-vdW single point on a slab, with a search for lower electronic states, 2 runs (66 to 76 atoms): 36 to 67 s each on 16 vCPUs (AMD EPYC).", "RPBE single point on a slab, with a search for lower electronic states, 2 runs (66 to 76 atoms): 34 to 62 s each on 16 vCPUs (AMD EPYC, Intel Xeon).", "rev-vdW-DF2 force constants of an adsorbate by finite differences in the DFT code, 2 runs (76 atoms): 448 to 1,445 s each on 16 vCPUs (AMD EPYC, Intel Xeon)."]}